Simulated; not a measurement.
{"formula": "RbAlTiO4", "space_group": "Pna2_1", "property": "refractive index and optical absorption", "method": {"name": "r²SCAN by independent particles, moved to HSE06's gap, without excitons, local fields, phonons or spin–orbit coupling", "program": "dft", "known_error": "In our tests on 54 crystals with direct gaps over 1.2 eV, it missed the refractive index measured below the gap by 3% on average, while Abbe numbers were about a quarter too high, and absorption near the edge was often only half the measured."}, "notes": ["The onsets share the error of HSE06's gap. In our tests on 35 oxides of early transition metals to which it gave over 4 eV, HSE06's gap was always wider than the measured one, mostly an edge of absorption, by 1.0 eV on average.", "The remaining notes are on the crystal's structure and ground state.", "In a wide-gap oxide of Ti, V, Nb, Ta, Mo or W, the gap in r²SCAN is typically 0 to 15% below the measured edge of absorption, by our tests."], "structure": {"cell": {"a": 8.823, "b": 9.625, "c": 5.619}, "sites": [["Rb", "4a", -0.0015, 0.2128, 0], ["Al", "4a", 0.2002, 0.5822, 0.0265], ["Ti", "4a", 0.1994, 0.4209, 0.5266], ["O", "4a", 0.0024, 0.5712, 0.0187], ["O", "4a", 0.227, 0.9608, 0.7318], ["O", "4a", 0.2287, 0.0475, 0.2406], ["O", "4a", 0.2467, 0.749, 0.1266]], "relaxed_in": "r²SCAN", "starting_structure": "a guess, made by putting other elements into another crystal's structure, and relaxing or resizing it with learned potentials"}, "values": {"refractive_index_at_long_wavelengths": 1.68, "electronic_permittivity": 2.83, "refractive_index_at_589_nm": 1.71, "refractive_index_at_589_nm_by_polarisation": {"along a": 1.71, "along b": 1.7, "along c": 1.71}, "birefringence_at_long_wavelengths": 0.008, "birefringence_at_589_nm": 0.009, "abbe_number": 39, "onset_of_direct_absorption_at_1_per_μm_eV": 6.23, "onset_above_band_gap_eV": 0.09, "onset_of_direct_absorption_at_10_per_μm_eV": 6.31, "direct_absorption_at_589_nm_per_μm": 0, "efficiency_of_an_ideal_solar_cell_0.5_μm_thick_by_direct_absorption_percent": 0.0}, "ground_state": {"method": "r²SCAN", "program": "dft", "energy_above_hull_meV_per_atom": 5, "magnetic_order": "none"}, "notes_on_the_results": {"notes": ["Every transition is moved up by 0.98 eV, which makes the least direct gap 6.15 eV, as in HSE06. That is also its band gap.", "The transition across r²SCAN's least direct gap, at Γ, is forbidden or nearly so: its Kane energy 2|p|²/m is under 0.01 eV. The first transition at that point whose mean Kane energy is 1 eV or more lies 0.60 eV higher.", "The polarisations' onsets lie close together: their spread, from where one reaches 1 per μm to where all do, is 0.05 eV.", "Up to 13 eV, the mean ε₂, smoothed by 0.1 eV, has 5 peaks, of which the lowest in energy and the most prominent are 3.3 at 6.7 eV, 3.9 at 7.9 eV, 3.5 at 9.2 eV and 3.6 at 10.2 eV.", "The remaining notes are on the crystal's structure and ground state.", "The crystal lies 5 meV per atom above another structure of this formula, one from our own calculations in space group P6_3."]}, "run_times": {"this_property": ["HSE06 single point with band energies (28 atoms, 18 k-points, bands at 7 k-points): 22 s on 16 vCPUs (AMD EPYC).", "r²SCAN single point with independent-particle optics (28 atoms, 54 k-points, 212 bands, k·p interpolation between the k-points): 4.6 min on 4 vCPUs (Intel Xeon).", "r²SCAN single point with independent-particle optics (28 atoms, 54 k-points, 1 k-point for the optics, 78 empty bands): 1.9 min on 4 vCPUs (Intel Xeon).", "Together these used 32 vCPU-minutes."]}}